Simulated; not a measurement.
{"property": "formation energy and charge levels of a defect in a 2D semiconductor or insulator", "host": "monolayer WSSe (Janus 2H)", "formula": "WSSe", "defect": "Nb on a site of W beside a vacancy on a site of S", "symbol": "Nb_W–v_S", "series": ["Atoms on a site of W, beside a vacancy on a site of S, in monolayer WSSe, with what is put in changing", "Monolayers with Nb on the site of a cation beside a vacancy on the site of an anion, with the host changing"], "method": "Plane-wave PAW DFT in our DFT code, on a free-standing monolayer that repeats only in its plane, with no symmetry and no vibrations. r²SCAN+rVV10 made 59 rough relaxations in a cell of 48 sites at one k-point, from different sites, remade bonds, random moves and net spins, and from the lowest neutral shapes among 120 relaxations in a learned potential. The search had no starts from the learned potential PET-MAD. In 3,051 other cases its starts gave a neutral form over 0.1 eV (4% of a typical gap) below the other first starts' in 1.0%, and such a form of another defect in 2.4%. That test covered only neutral states. r²SCAN+rVV10 relaxed the lowest few at each charge in the main cell of 108 sites at Γ, and HSE06, which has no dispersion here, relaxed the lowest few of those, and each charge's shape at the next. r²SCAN+rVV10 also tried HSE06's lowest. rev-vdW-DF2 relaxed only r²SCAN+rVV10's lowest, or failing that HSE06's. Each of these three functionals has its own lattice, which is held. Forces were brought under 0.025 eV/Å. The charges from −2 to +2 were tried. The screened hybrid is a single point on HSE06's structure. It is r²SCAN with a share of exact exchange that follows the sheet's calculated screening, from 7% at short range to 100% at long range. Spin–orbit coupling is only in the values that name it, which are single points with any moment along the normal. Each listed charge's lowest state in the main cell was tested by our DFT code's search for lower electronic states. A charged cell is corrected to a lone defect by our own form of the dielectric-slab correction (after Komsa and others, Phys. Rev. X 4, 031044), with r²SCAN+rVV10's static polarisabilities and the far atoms' potentials.", "lab_check_and_known_error": "This kind missed its lab check for levels, sites and ionisation energies, and passed it for the type of doping. The levels were measured by tunnelling in Mo and W dichalcogenides on substrates, while these sheets are free, and are themselves uncertain by 0.1 to 0.35 eV. With spin–orbit shifts added, HSE06's one-electron levels missed 21 measured depths by 0.30 eV on average (14% of the gap, against a mark of 10%), mostly by being shallower, and ordered 87% of clearly different pairs rightly. Its charge transition levels missed 12 by 0.29 eV (15%), the screened hybrid's by 0.27 (14%), and both ordered only 55% rightly. HSE06 had the measured type of doping in 24 of 26 cases, and the site, shape or spin in 10 of 14, some of them measured on thicker crystals, and two hosts' ionisation energies missed by 3% on average. Before doubtful measurements were set aside those were 25 of 29, 10 of 15 and, for three hosts, 6%. No formation energy was checked against a measurement. In r²SCAN+rVV10, and mostly in Mo and W dichalcogenides, a cell about twice as large moved formation energies and levels by 0.02 eV on average (under 1% of the mean energy or gap), though a shallow carrier's can move by 0.2. In that functional VASP repeated 49 formation energies to 0.02 eV on average (0.7% of their mean size), and 99 levels to under 0.01 eV (0.3% of the gap). In 59 cases from across this kind, a search with three times the starts found an HSE06 state that was over 0.1 eV lower (4% of a typical gap) at 10 of 195 charges, by up to 0.85 eV, though at none in a Mo or W dichalcogenide.", "definitions": "A defect counts as named while its guests stay near their sites and no other atom leaves its own by most of a bond. Other defects of the same atoms, such as swaps, weren't searched in full. Charge transition levels are thermodynamic, between the lowest shapes and spins found at each charge, and include the weakly screened energy of charging a sheet in vacuum. Of the band gaps, only the screened hybrid's and G₀W₀'s have that energy too, so a level just beyond another method's edge (a negative depth) can be inside a free sheet's gap. The screened hybrid's depths can be a few tenths of an eV too large, as its gap is mostly wider than G₀W₀'s and lacks spin–orbit coupling. A substrate or a dielectric would narrow the gap, and make donors and acceptors shallower. A carrier spreads over the cell if its mean weight on the outer half of the atoms is over 60% of that on all. A charge that is only such a carrier isn't counted, and a method that doesn't hold a charge has no value for its levels. A defect that is positive at mid-gap acts as a donor, and one that is negative as an acceptor, while a neutral one may still be a deep trap. There two charges are given where a level lies within 0.1 eV, and a neutral defect's spread carrier counts as given up. The screening length is 2π times the in-plane polarisability. One-electron levels are Kohn–Sham eigenvalues above that method's valence band, aligned by the far atoms with no charge correction. They're among the ten bands on either side of the last filled one, less those that spread over the cell. Without spin or spin–orbit coupling each holds two electrons. HSE06's solid reservoirs have r²SCAN+rVV10's cells, which are scaled to its own minimum unless they hold layers, chains or molecules. In a limit that is rich in one of the host's elements, the monolayer sets the other's, and no further compound is considered. A method in which the monolayer is unstable against its elements has no such limits. Heights count from the bent sheet, and nearest atoms are in Å from the defect's middle, with z along the normal. Moments are Hirshfeld's. A small v is a vacancy.", "notes": ["Nb_W–v_S(+1) has another spin within 0.05 eV in HSE06, so its spin is undecided.", "Nb_W–v_S(+1) has opposed moments in HSE06, which favours them, so it may be a broken-symmetry stand-in for the true spin state. Its largest moment is 0.2 μB there, and 0.0 in r²SCAN+rVV10, where a search found a state only 3 meV lower, probably with moments.", "At the charge +2, r²SCAN+rVV10 didn't hold a further hole at the defect.", "In r²SCAN+rVV10 the level to the charge -2 lies well inside the conduction band, and isn't listed.", "In the screened hybrid the charge +1 is stable over less than 0.15 eV, which is within the method's error."], "host_values": {"vacuum": "Energies count from the mean of the two faces' vacuum levels. In HSE06 that of the S face, at positive z, lies 0.74 eV above the Se face's.", "lattice_constants_Å": {"HSE06": [3.222], "r²SCAN+rVV10": [3.234], "rev-vdW-DF2": [3.238]}, "bonds_in_HSE06_Å": {"W–S": [2.41], "W–Se": [2.52]}, "band_gap_eV": {"HSE06": 2.24, "screened hybrid": 2.76, "r²SCAN+rVV10": 1.85, "rev-vdW-DF2": 1.74, "r²SCAN+rVV10 with spin–orbit coupling": 1.58, "G₀W₀ from r²SCAN, on HSE06's structure": 2.54}, "valence_band_from_the_vacuum_eV": {"HSE06": -5.82, "screened hybrid": -6.12, "r²SCAN+rVV10": -5.67, "rev-vdW-DF2": -5.64, "r²SCAN+rVV10 with spin–orbit coupling": -5.43}, "static_screening_length_in_r²SCAN+rVV10_Å": 41.2, "formation_energy_eV_per_formula_unit": {"HSE06": -2.31, "r²SCAN+rVV10": -2.05, "rev-vdW-DF2": -1.95}}, "formation_energy_when_neutral_eV": {"from bcc Nb, bcc W and α-S": {"HSE06": 2.36, "r²SCAN+rVV10": 2.38, "rev-vdW-DF2": 2.43}}, "energy_to_part_it_into_its_two_neutral_defects_eV": {"HSE06": 0.23, "r²SCAN+rVV10": 0.17, "rev-vdW-DF2": 0.12}, "charge_with_the_Fermi_level_at_mid_gap": {"HSE06": "-1", "screened hybrid": "-1", "r²SCAN+rVV10": "-1", "rev-vdW-DF2": "-1"}, "charges_stable_within_the_gap": {"HSE06": [0, -1], "screened hybrid": [1, 0, -1]}, "charge_transition_levels": [{"transition": "(+1/0)", "from_the_vacuum_eV": {"HSE06": -6.03, "screened hybrid": -6.02, "r²SCAN+rVV10": -5.93, "rev-vdW-DF2": -5.92}, "above_the_valence_band_eV": {"HSE06": -0.22, "screened hybrid": 0.1, "r²SCAN+rVV10": -0.26, "rev-vdW-DF2": -0.28}, "below_the_conduction_band_eV": {"HSE06": 2.45, "screened hybrid": 2.67, "r²SCAN+rVV10": 2.11, "rev-vdW-DF2": 2.03}}, {"transition": "(0/-1)", "from_the_vacuum_eV": {"HSE06": -5.08, "screened hybrid": -5.1, "r²SCAN+rVV10": -5.06, "rev-vdW-DF2": -5.11, "r²SCAN+rVV10 with spin–orbit coupling": -5.02}, "above_the_valence_band_eV": {"HSE06": 0.73, "screened hybrid": 1.02, "r²SCAN+rVV10": 0.61, "rev-vdW-DF2": 0.53, "r²SCAN+rVV10 with spin–orbit coupling": 0.4}, "below_the_conduction_band_eV": {"HSE06": 1.51, "screened hybrid": 1.75, "r²SCAN+rVV10": 1.25, "rev-vdW-DF2": 1.22, "r²SCAN+rVV10 with spin–orbit coupling": 1.17}}], "agreement_of_the_methods": "HSE06, r²SCAN+rVV10 and rev-vdW-DF2 agree on the sign of the formation energy from the elements, and span 0.07 eV, or 3% of the largest. HSE06, screened hybrid, r²SCAN+rVV10 and rev-vdW-DF2 agree on its charge at mid-gap. From the vacuum, the 4 functionals' (+1/0) levels span 0.11 eV, or 5% of HSE06's gap. From the vacuum, the 4 functionals' (0/-1) levels span 0.05 eV, or 2% of HSE06's gap.", "states": [{"charge": 1, "method": "HSE06", "net_spin_μB": 0, "structure": "One Nb lies 0.08 Å sideways from a site of W, with 2 S at 2.44 Å, 3 Se at 2.53 and 2.55 (×2) Å and 6 W at 3.16 (×2), 3.21 (×2) and 3.33 (×2) Å. A site of S is empty, and around it W–W is 3.20 Å, against 3.22 Å in the perfect sheet. The two sites are 2.41 Å apart.", "largest_moments_μB": ["W 0.20", "W 0.20", "W -0.18", "W -0.18"], "Bader_charges_e": ["Nb +1.46"], "one_electron_levels_in_the_gap_eV": {"HSE06": ["0.34: up, empty, 55% on W, 21% on S, 13% on Se, 11% on Nb", "1.62: up, empty, 64% on W, 16% on Se, 14% on S, 5% on Nb", "2.02: up, empty, 40% on W, 27% on Nb, 17% on Se, 16% on S", "0.44: down, empty, 57% on W, 22% on S, 12% on Nb, 9% on Se", "1.95: down, empty, 62% on W, 17% on Se, 15% on S, 6% on Nb", "2.17: down, empty, 45% on W, 21% on Nb, 18% on Se, 15% on S"]}, "charge_correction_eV": 0.74, "nearest_atoms": ["Nb 0.00 -0.89 0.09", "S 1.63 -1.89 1.61", "S -1.63 -1.89 1.61", "W -1.60 1.83 0.00", "W 1.60 1.83 0.00", "Se -1.61 -1.91 -1.61", "Se 1.61 -1.91 -1.61", "Se 0.00 0.92 -1.68", "S 3.16 0.91 1.57", "S -3.16 0.91 1.57", "S -1.58 3.64 1.56", "S 1.58 3.64 1.56", "W 3.21 -0.95 0.07", "W -3.21 -0.95 0.07", "W 1.66 -3.78 0.11", "W -1.66 -3.78 0.11"], "next_states_found": [{"higher_by_eV": {"HSE06": 0.0}, "net_spin_μB": 2, "structure": "One Nb lies 0.08 Å sideways from a site of W, with 2 S at 2.44 Å, 3 Se at 2.53 and 2.55 (×2) Å and 6 W at 3.15 (×2), 3.21 (×2) and 3.33 (×2) Å. A site of S is empty, and around it W–W is 3.17 Å, against 3.22 Å in the perfect sheet. The two sites are 2.41 Å apart."}]}, {"charge": 0, "method": "HSE06", "net_spin_μB": 1, "structure": "One Nb lies on a site of W, with 2 S at 2.43 Å, 3 Se at 2.54 Å and 6 W at 3.21 (×4) and 3.24 (×2) Å. A site of S is empty, and around it W–W is 3.20 Å, against 3.22 Å in the perfect sheet. The two sites are 2.41 Å apart.", "largest_moments_μB": ["W 0.26", "W 0.26", "Nb 0.11"], "Bader_charges_e": ["Nb +1.46"], "one_electron_levels_in_the_gap_eV": {"HSE06": ["1.64: up, empty, 65% on W, 16% on Se, 14% on S, 5% on Nb", "2.04: up, empty, 39% on W, 27% on Nb, 18% on Se, 16% on S", "0.62: down, empty, 59% on W, 20% on S, 12% on Nb, 10% on Se", "2.05: down, empty, 64% on W, 17% on Se, 15% on S, 5% on Nb", "2.23: down, empty, 47% on W, 19% on Se, 18% on Nb, 16% on S"], "r²SCAN+rVV10 with spin–orbit coupling": ["0.09: empty", "1.27: empty", "1.39: empty", "1.56: empty"]}, "nearest_atoms": ["Nb 0.00 -0.92 0.06", "S 1.63 -1.86 1.60", "S -1.63 -1.86 1.61", "W -1.60 1.87 0.00", "W 1.60 1.87 0.00", "Se 1.62 -1.89 -1.65", "Se -1.62 -1.89 -1.64", "Se 0.00 0.94 -1.67", "S -3.16 0.93 1.57", "S 3.15 0.93 1.57", "S -1.58 3.67 1.57", "S 1.58 3.67 1.57", "W 3.21 -0.92 0.06", "W -3.21 -0.92 0.06", "W 1.62 -3.73 0.09", "W -1.62 -3.73 0.09"]}, {"charge": -1, "method": "HSE06", "net_spin_μB": 0, "structure": "One Nb lies 0.07 Å sideways from a site of W, with 2 S at 2.45 Å, 3 Se at 2.54 Å and 6 W at 3.11 (×2), 3.21 (×2) and 3.28 (×2) Å. A site of S is empty, and around it W–W is 3.07 Å, against 3.22 Å in the perfect sheet. The two sites are 2.41 Å apart.", "Bader_charges_e": ["Nb +1.46"], "one_electron_levels_in_the_gap_eV": {"HSE06": ["0.20: filled, 58% on W, 24% on S, 10% on Se, 9% on Nb", "2.16: empty, 64% on W, 16% on Se, 14% on S, 5% on Nb"], "r²SCAN+rVV10 with spin–orbit coupling": ["1.47 (×2): empty"]}, "charge_correction_eV": 0.77, "nearest_atoms": ["Nb 0.00 -0.89 0.00", "S -1.61 -1.85 1.57", "S 1.61 -1.85 1.57", "W 1.54 1.82 -0.04", "W -1.54 1.82 -0.04", "Se 0.00 0.91 -1.78", "Se 1.61 -1.91 -1.67", "Se -1.61 -1.91 -1.67", "S 3.11 0.91 1.54", "S -3.11 0.91 1.53", "S -1.56 3.62 1.54", "S 1.56 3.62 1.54", "W -3.21 -0.95 0.03", "W 3.21 -0.95 0.03", "W 1.61 -3.75 0.07", "W -1.61 -3.75 0.07"]}], "run_times": ["r²SCAN+rVV10 single point in our DFT code (48 atoms): 16 s on 4 vCPUs (AMD EPYC).", "r²SCAN+rVV10 rough relaxations of the search, up to eight in turn, in our DFT code, 13 runs (47 atoms): 76 to 2,082 s each on 4 vCPUs (AMD EPYC 9755).", "relaxations with a learned potential, and not DFT (47 atoms): 2 s on one shared H100.", "r²SCAN+rVV10 single point in our DFT code, 5 runs (107 to 108 atoms): 33 to 123 s each on 16 vCPUs (AMD EPYC, AMD EPYC 9755).", "r²SCAN+rVV10 relaxation in our DFT code, 6 runs (107 atoms): 83 to 273 s each on 16 vCPUs (AMD EPYC 9755).", "HSE06 single point in our DFT code (108 atoms): 14 s on one H200.", "HSE06 relaxation in our DFT code, 5 runs (107 atoms): 13 to 20 s each on one H100.", "HSE06 search for a lower electronic state in our DFT code, 3 runs (107 atoms): 40 to 50 s each on one H100.", "r²SCAN+rVV10 search for a lower electronic state in our DFT code, 3 runs (107 atoms): 389 to 1,065 s each on 16 vCPUs (AMD EPYC 9755).", "screened hybrid single point in our DFT code (108 atoms): 34 s on one H200.", "screened hybrid single point with a search for a lower electronic state in our DFT code, 3 runs (107 atoms): 38 to 107 s each on one H100.", "rev-vdW-DF2 single point in our DFT code (108 atoms): 26 s on 16 vCPUs (AMD EPYC).", "rev-vdW-DF2 relaxation with a search for a lower electronic state in our DFT code, 3 runs (107 atoms): 100 to 365 s each on 16 vCPUs (AMD EPYC 9755).", "r²SCAN+rVV10 spin–orbit single point in our DFT code (108 atoms): 15 s on one H200.", "r²SCAN+rVV10 spin–orbit single point with a search for a lower electronic state in our DFT code, 3 runs (107 atoms): 17 to 49 s each on one H100."]}